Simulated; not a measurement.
{"formula": "Ti2GaGe", "space_group": "P2_1/m", "property": "plasma frequency and Fermi velocity", "method": {"name": "r²SCAN", "program": "The DFT code and BoltzTraP2 26.3.1", "known_error": "In our tests on 28 metals, its plasma frequencies missed the measured ones by 13% in the median and were mostly too high, most of all in the magnets Fe and FeSn, at 1.7 and 2.6 times the measured."}, "notes": ["BoltzTraP2 interpolated the bands from 1162 irreducible k-points. The sums over the Fermi surface are at 300 K, without spin–orbit coupling. The plasma frequency is Drude's, unscreened. All electrons are taken to have one mean free path λ, which isn't calculated. Correlations that make electrons heavier are left out."], "values": {"plasma_frequency_eV": 3.36, "rms_fermi_velocity_1e5_m_per_s": 3.77, "resistivity_times_mean_free_path_1e-16_ohm_m2": 16.9, "lowest_plasma_frequency_eV": 2.64, "highest_plasma_frequency_eV": 4.31, "resistivity_times_mean_free_path_along_best_axis_1e-16_ohm_m2": 10.2, "resistivity_times_mean_free_path_along_worst_axis_1e-16_ohm_m2": 28.7}, "structure": {"cell": {"a": 5.119, "b": 3.68, "c": 7.283, "beta": 110}, "sites": [["Ti", "2e", 0.1988, 0.25, 0.429], ["Ti", "2e", 0.7116, 0.25, 0.9334], ["Ga", "2e", 0.6073, 0.25, 0.2965], ["Ge", "2e", 0.1195, 0.25, 0.7956]], "relaxed_in": "r²SCAN", "starting_structure": "a calculated one from the Alexandria database"}, "ground_state": {"method": "r²SCAN", "program": "dft", "energy_above_hull_meV_per_atom": 41, "magnetic_order": "none"}, "notes_on_the_results": {"notes": ["The plasma frequency is 4.31 eV along b, 2.88 at 7° from a and 2.64 at 7° from the normal to the ab plane, with a root mean square of 3.36. On their own k-mesh, these sums have 0.49 states per eV and atom at the Fermi level.", "The resistivity times λ is 10.2 × 10⁻¹⁶ Ω m² along b, 22.2 at 11° from a and 28.7 at 11° from the normal to the ab plane, with a harmonic mean of 16.9."]}, "run_times": {"this_property": ["r²SCAN single point with band energies, 5 runs (8 atoms, 336 k-points): from 9 s (bands at 162 k-points) to 18 s (bands at 1,162 k-points) on 16 vCPUs (AMD EPYC), summing to 62 s.", "BoltzTraP2, band interpolation and Boltzmann transport, 3 runs (8 atoms): from 4 s (5 bands, 162 irreducible k-points) to 7 s (5 bands, 1,162 irreducible k-points) on 4 vCPUs (AMD EPYC), summing to 15 s.", "Together these used 18 vCPU-minutes."]}}